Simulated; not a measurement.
{"film": "amorphous In–Ga–Zn oxide (In:Ga:Zn = 5:1:3)", "defect": "one added H", "method": "Plane-wave PAW DFT in VASP 6.6.1, with the potentials In_d, Ga_d_GW, Zn, O and H, at 450 eV, in a periodic amorphous cell of about 72 metal atoms, made self-consistent at the one k-point (¼, ¼, ¼). Each run begins with a rough one in PBEsol, which in a charged cell gives a BRMIX warning, as it starts from neutral atoms. Every run is a single point at a structure that r²SCAN relaxed in our DFT code, in a cell that a learned potential had quenched. A defect's structure is a minimum from a search about one site. It needn't be the lowest there, nor its charge the stable one. The cell has one defect for about 100 O, and a uniform background cancels any charge. Its O are matched to the perfect film's by the least movement, which also names any vacant site, and a distance from the defect is from the nearest of that site and its H. r²SCAN and LAK are meta-GGAs, and HSE06 is a screened hybrid. A shift is a core electron's binding energy, as XPS sees it, less its element's mean in the perfect cell. An initial-state shift has no hole, and is that of the depth of r²SCAN's 1s level, for the metals too. A shift with the hole comes from the cost in total energy of taking an electron from one atom's O 1s, In 3d, Ga 2p or Zn 2p shell and out of the cell, while the valence electrons relax, without spin, and the atoms and the other core electrons are held. That cost less the 1s level's depth is set against its mean over eight O, or two atoms of that metal, drawn at random from the perfect cell, and the difference is added to the initial-state shift. A defect's cell is aligned with the perfect one on the levels of the half of the atoms that lie furthest from the defect. The atoms described are any hydroxyl's O, the nearest metal to any H on metal and, where electrons are trapped, the nearby metal or pair of metals whose spheres gain most s electrons in r²SCAN. Beside an H, those must also match the metals that hold the electrons in our DFT code. If that leaves no O or no metal, the most changed one is added, which is that within 4 Å whose 1s level the defect moves most, up or down. In, Ga and Zn count as bonded to O within 2.65, 2.35 and 2.5 Å, and to H within 2.45, 2.2 and 2.25, and H to O within 1.3.", "film's_making": "The film is modelled by 6 cubic, periodic and stoichiometric cells of 168 atoms, with no surface and no hydrogen of their own. A learned potential cooled each from a melt, at 10 K/ps from 1,900 to 700 K, at no pressure. 2 more of this film's cells were dropped for beginning to crystallise. r²SCAN relaxed the cells to zero pressure, though a cube keeps a shear stress of about 1 GPa, and aged them: it put a vacancy (neutral, and +2) or a proton at each O, or a hydride beside each metal atom, relaxed, undid that and relaxed again, and kept any form that was over 0.04 eV lower with no O–O or metal–metal bond. A wider search can still find lower ones. A sputtered or ALD film isn't made so, and its structure may differ.", "known_errors": "An initial-state shift can have the wrong sign beside a defect: in our first 450 or so defects, r²SCAN's hole added 0.4 to 1.0 eV at a hydroxyl, and took 0.3 to 1.0 eV from a metal with trapped electrons, 0.2 ± 0.1 from a hydride's metal and 0.1 ± 0.2 from an O beside a vacancy. Beside a charged defect that was alone, with no free carriers, the shifts would be roughly 0.2 eV higher for each positive charge and lower for each negative one, which can be 100% of them, and that isn't added. The few drawn atoms leave the zero of the shifts with a hole unsure by about 0.04 eV, or 8% of a shift of 0.5 eV. In five defects' cells, a cutoff of 600 eV or four k-points moved r²SCAN's shifts by at most 0.01 eV, or 2% of their mean size. Between gases, such shifts were within about 5% of those of PySCF with all electrons, though each metal had only two or three gases. No larger cell was tried, and no second code has repeated a film.", "lab_check": "Against hydroxyls' measured O 1s shifts in eight crystalline hydroxides and oxyhydroxides, r²SCAN's were 14% (0.16 eV) off on average, mostly too small, which passes our bar of 25%. LAK's and HSE06's were 12% off. In amorphous InGaZnO₄, ZnGa₂O₄ and ZnAl₂O₄, seven separations of O 1s from a metal's line, less the same in that metal's own oxide, were 92% (0.23 eV) off in r²SCAN, which misses that bar, though the sources themselves scatter by 0.1 to 0.3 eV. The shifts of metal–metal bonds in GaSe and InSe had the right sign and were 33% too small, but are too few for a test. No shift at a vacancy or a hydride was checked.", "series": "XPS shifts: added H atoms in amorphous In–Ga–Zn oxide (In:Ga:Zn = 5:1:3)", "cell": {"name": "cell 4, site 115", "atoms_with_no_defect": "In40 Ga8 Zn24 O96", "side_Å": 13.02, "film's_density_g/cm³": 6.31}, "charge": "−1", "hydrogen_is": "H on metal", "atoms_within_4_Å_of_the_defect_or_described_below,_by_their_numbers_in_this_cell,_xyz_in_Å": "H 168: 0.00 0.00 0.00; Zn 67: -0.99 -0.81 -1.06; Ga 43: 0.46 1.64 0.00; O 99: -1.31 1.77 0.90; O 103: 0.71 -1.93 -1.40; O 149: 2.12 1.06 0.78; O 75: 0.77 1.58 -1.96; Zn 58: 2.16 -0.68 1.66; O 115: -2.59 -1.24 0.02; O 106: 0.95 -2.10 1.77; Zn 52: -2.71 0.28 1.12; Ga 46: 0.80 -2.95 0.15; O 111: -1.89 0.45 -2.38; Ga 40: -0.84 1.93 -2.80; O 78: 0.53 3.49 0.03; Zn 68: -1.20 2.18 2.81; In 0: 2.06 -1.29 -2.88; O 122: -1.83 -2.46 -2.35; O 138: -0.81 -3.86 0.08; Zn 64: -2.57 3.01 0.02; O 82: 3.39 -0.05 -2.07", "about_this_form": ["This form came from a search for H on metal, which usually isn't the lowest at this charge: in r²SCAN a hydroxyl beside a metal–metal bond is often lower.", "The film doesn't go back once this defect is undone, so its changes include a lasting rearrangement."], "atoms": [{"line": "O 1s of atom 78", "is": "the most changed O within 4 Å", "neighbours_(and_how_many_O_each_metal_has)": "Ga at 1.86 Å (4 O), Zn at 1.93 Å (4 O), In at 2.03 Å (6 O)", "from_the_defect_Å": 3.53, "in_the_perfect_film": "Ga at 1.90 Å (4 O), Zn at 2.05 Å (4 O), In at 2.12 Å (6 O), Zn at 2.24 Å (4 O)", "moved_from_there_Å": 0.87, "initial-state_shift_in_r²SCAN_eV": -0.85, "of_which_the_change_from_the_perfect_film_eV": -1.11, "shift_with_the_hole_eV": {"r²SCAN": -0.64, "LAK": -0.67, "HSE06": -0.68}}, {"line": "Zn 2p of atom 67", "is": "the nearest metal to an H on metal", "neighbours": "O at 1.97, 2.04, 2.06 and 2.25 Å; H at 1.66 Å; nearest metal Zn at 2.98 Å", "from_the_defect_Å": 1.66, "in_the_perfect_film": "O at 1.95, 2.05, 2.05, 2.12 and 2.19 Å; nearest metal Zn at 2.82 Å", "moved_from_there_Å": 0.12, "initial-state_shift_in_r²SCAN_eV": 0.11, "of_which_the_change_from_the_perfect_film_eV": 0.41, "shift_with_the_hole_eV": {"r²SCAN": -0.16, "LAK": -0.18, "HSE06": -0.24}}], "other_atoms_within_4_Å": {"columns": "the atom (and its neighbours), its distance from the defect in Å, its initial-state shift in r²SCAN, and the change in that from the perfect film, in eV", "rows": ["Ga 43 (4 O and 1 H, was 4 O) 1.70 -0.27 -0.13", "O 99 (GaZn3, was GaZn2) 2.38 -0.43 0.20", "O 103 (InGaZn2, was InGaZn) 2.48 0.12 0.00", "O 149 (In2GaZn) 2.50 -0.11 -0.13", "O 75 (InGa2) 2.63 0.02 -0.35", "Zn 58 (4 O) 2.81 0.08 0.09", "O 115 (InZn2, was In2Zn2) 2.87 -0.67 -0.06", "O 106 (InGaZn) 2.91 -0.23 0.11", "Zn 52 (4 O) 2.94 -0.32 0.08", "Ga 46 (4 O) 3.06 -0.04 0.07", "O 111 (InGaZn2) 3.08 0.32 0.14", "Ga 40 (4 O) 3.51 -0.10 -0.06", "Zn 68 (4 O) 3.75 0.00 -0.65", "In 0 (5 O) 3.77 0.22 -0.04", "O 122 (In2Zn2) 3.86 -0.17 -0.13", "O 138 (In2Ga) 3.94 0.07 -0.09", "Zn 64 (4 O) 3.96 -0.14 -0.42", "O 82 (In3) 3.98 -0.36 -0.04"]}, "initial-state_shifts_in_r²SCAN_of_the_cell's_96_O": {"mean_change_from_the_perfect_film_of_the_11_within_4_Å_eV": -0.13, "greatest_eV": {"here": 0.93, "at_the_same_sites_in_the_perfect_film": 0.92}, "number_over_+0.8_eV": {"here": 1, "at_the_same_sites_in_the_perfect_film": 1}}, "rough_addition_to_the_shifts_beside_the_defect_if_it_were_alone,_with_no_background_or_free_carriers,_as_a_point_charge_in_the_film's_calculated_static_permittivity_eV": -0.18, "mean_seconds_for_one_hole_on_16_vCPUs,_with_the_last_two_starting_from_r²SCAN's_orbitals": {"the start in PBEsol": 214, "r²SCAN": 300, "LAK": 332, "HSE06": 1984}, "run_times": ["r²SCAN ground state, with core levels and field gradients, in VASP, 2 runs (168 to 169 atoms): 646 to 661 s each on 16 vCPUs (AMD EPYC, Intel Xeon).", "single points with a core hole in r²SCAN, then LAK, then HSE06, in VASP, 2 runs (169 atoms): 2,829 to 2,833 s each on 16 vCPUs (Intel Xeon).", "LAK ground state, with core levels and field gradients, in VASP (169 atoms): 774 s on 16 vCPUs (AMD EPYC).", "HSE06 ground state, with core levels and field gradients, in VASP (169 atoms): 2,915 s on 16 vCPUs (AMD EPYC)."]}